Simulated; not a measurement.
{"formula": "Ti(SeO3)2", "space_group": "P2_1/c", "property": "point defect", "of": {"defect": "Nb on Ti's site"}, "method": {"name": "r²SCAN supercell at one k-point, searched from several starting structures in PBEsol, relaxed in VASP, given its energies by single points in our DFT code, corrected for its size, and set against HSE06's band edges", "program": "VASP 6.6.1 for the supercells' structures, with our DFT code for their energies, our DFT code for the band edges and the permittivity, and pydefect 0.10.1 for the correction", "known_error": "Twenty donors' levels were 0.15 eV from measured ones on average, but the seven deeper than 0.1 eV were 0.4 off and the worst 1.4; formation energies were 0.5 eV off for Schottky and Frenkel pairs, nearly all in halides, and a like calculation of neutral oxygen vacancies was 0.8 eV off. All those tests but the oxygen vacancies' had VASP's energies for the supercells, and not our DFT code's. The cells weren't relaxed again in our DFT code, which would usually change the energies only slightly. A capture's relaxation and emission peak are more sensitive to that."}, "notes": ["Charges from +1 to −1 were calculated, in a supercell of 54 atoms whose images lie 9.6 Å apart. There, at one mean-value k-point, away from Γ, VASP relaxed eight defect structures with PBEsol, and then, with r²SCAN, the best at each charge that the defect held. A relaxation stops, often at its first step in the second functional, once it is predicted to gain under 4 meV more in the first or 8 meV in the second, and that gain is counted. One that runs out of steps may have up to 50 meV left. The size correction (after Kumagai and Oba) uses a static permittivity of 20 to 33 by axis.", "Where Nb has a partly filled d or f shell, its levels are less sure, since r²SCAN misplaces such a shell.", "Only the nearest neighbours are listed, so longer bonds may be left out. In such a compound of Ti, HSE06's gap may be too wide as well as too narrow, and the levels' depths err with it. The edges' error also passes into the formation energies of charged states, and of those with a shallow or localised carrier.", "The remaining notes are on the crystal's structure and ground state.", "The gap in r²SCAN is typically 20 to 30% too narrow, by our tests."], "structure": {"cell": {"a": 4.772, "b": 8.333, "c": 6.846, "beta": 110.92}, "sites": [["Ti", "2a", 0, 0, 0], ["Se", "4e", 0.3655, 0.1419, 0.6786], ["O", "4e", 0.1003, 0.053, 0.7526], ["O", "4e", 0.26, 0.1615, 0.1715], ["O", "4e", 0.3342, 0.6538, 0.5931]], "relaxed_in": "r²SCAN", "starting_structure": "a measured one from the Crystallography Open Database"}, "values": {"host_band_gap_eV": 4.03, "stable_charges": [1, 0], "further_charges_may_be_stable": true, "transition_levels": [{"charges": "+1/0", "above_valence_band_eV": 3.48, "below_conduction_band_eV": 0.54, "kind": "electron localised at the defect"}], "formation_energy_with_fermi_level_at_valence_band_top_eV": {"+1": -2.43, "0": 1.06}, "formation_energy_with_fermi_level_in_mid_gap_eV": -0.41, "growth_for_these_energies": {"favours_the_defect": "most", "chemical_potentials_from_elements_at_0_K_eV": {"Nb": -7.34, "Ti": -8.06}, "in_equilibrium_with": ["elemental Se", "solid Nb₂O₅ from the Materials Project", "solid Nb₂O₂(Se₂O₅)(SeO₃)₂ from the Materials Project"]}, "unpaired_electrons": {"+1": 0, "0": 1}, "capture_of_a_carrier": {"charge_before": 0, "captures": "hole", "zero_phonon_line_eV": 3.48, "relaxation_energy_eV": 0.76, "mean_phonon_energy_meV": 91, "huang_rhys_factor": 8.4, "classical_barrier_to_nonradiative_capture_eV": 2.43, "emission_peak_if_radiative_eV": 2.72, "emission_width_at_300_K_eV": 0.64}}, "ground_state": {"method": "r²SCAN", "program": "our DFT code", "energy_above_hull_meV_per_atom": 0, "magnetic_order": "none"}, "notes_on_the_results": {"notes": ["Aligned by the mean electrostatic potential, HSE06's valence-band top lies 0.60 eV below r²SCAN's, and its conduction-band bottom 0.51 eV above r²SCAN's, whose gap is 2.92 eV with the supercell's settings. Unless it is said below, a deep level stays put while those edges move, so its depth changes by that edge's shift.", "The formation energies and levels are from single points in our DFT code with r²SCAN, at the same k-point, on the structures that VASP relaxed: the perfect cell's and the defect's at charges of +1 and 0, and also as the trapped electron distorts it. The elements' energies are our DFT code's too, as the chemical potentials are. The structures, the spins, the orbitals that decide which states count and the relaxation that follows a capture are VASP's. So are r²SCAN's own gap and band edges above, and the energy by which the perfect crystal traps a carrier, which therefore compares only roughly with the energies here.", "At the level (+1/0) the electron is localised on a single Nb (one with 6 O neighbours). Its energy is taken from the orbital that it fills, in the distorted cell with that orbital empty, since r²SCAN would spread it out, and moves with the conduction-band bottom from r²SCAN to HSE06. It isn't known whether the defect can turn negative, since no starting structure put a second electron into the first one's distortion.", "At a charge of +1, it has 6 O at 1.96 to 2.01 Å, where Ti had 6 O at 1.92 to 1.97 Å. At a charge of 0 the defect has the localised electron. 75% of its orbital is on one Nb. The Nb's 6 bonds to O, of 1.96 to 2.01 Å, lengthen by between 0.04 and 0.07 Å.", "At a charge of 0 the defect can capture a hole from the valence-band top, which frees 3.48 eV. The atoms then move, by 2.1 amu^½ Å in mass-weighted distance, and give 0.76 eV to phonons, so the emission peaks at 2.72 eV. Of that relaxation, 0.40 eV is the correction for the cell's size, mostly for the ions' polarisation beyond it. The motion and its forces are only those within the cell. By the forces that set off that motion, the phonons' mean energy is 91 meV, and so the Huang–Rhys factor is 8.4. That makes the band 0.62 eV wide at half its height in the cold, and 0.64 eV at 300 K. The two states' parabolas cross 2.4 eV up, which is the classical barrier to capture without light. Any error in HSE06's gap passes into these energies. Stiff modes rule the phonons' mean energy, so the Huang–Rhys factor is a lower bound. The hole is taken from its band's edge, though by this method it first traps itself in this crystal, by 0.75 eV, which would lower the zero-phonon line by as much. In our tests in GaN, this method's emission peaks were 0.15 to 0.9 eV too low.", "By this method an electron also traps itself in the perfect crystal, by 0.46 eV, so no more than the rest of its depth binds it to the defect.", "O₂ is taken as no richer than at 1000 K and 1 bar, and all else is at 0 K. With the Fermi level less than 2.43 eV above the valence-band top its energy is below zero, so it would form until it had pushed the Fermi level back."]}, "run_times": {"this_property": ["Our DFT code, r²SCAN single point, 5 runs: from 12 s (18 atoms, 40 k-points) to 42 s (54 atoms, 1 k-point, spin-polarised) on 4 vCPUs, summing to 1.7 min.", "Our DFT code, HSE06 single point with band energies (18 atoms, 40 k-points, bands at 5 k-points): 81 s on 16 vCPUs (AMD EPYC).", "Our DFT code, r²SCAN single point with band energies, 2 runs (18 atoms, 90 k-points): 23 s (bands at 4 k-points) and 26 s (bands at 13 k-points) on 4 vCPUs (Intel Xeon).", "Our DFT code, r²SCAN DFPT Γ-point phonons, permittivity and Born charges with their ground state (18 atoms, 60 k-points, further k-points of its own for the field's response): 32 s on 16 vCPUs (AMD EPYC).", "pydefect, finite-size charge corrections, 16 runs: 2 to 3 s each on 4 vCPUs (Intel Xeon), summing to 35 s.", "Its runs, timed or not, include those on the perfect crystal, and any on an element, but not those behind its hull of competing phases."]}}